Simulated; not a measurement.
{"material": "amorphous Ba₀.₆In₀.₄O₁.₂ on 4H-SiC", "family": "amorphous insulators on GaN and silicon carbide", "design": {"channel": "4H-SiC", "host": "Ba", "guest": "In", "share": 0.4, "nitrogen": 0}, "what": "one cell of amorphous Ba₀.₆In₀.₄O₁.₂", "formula": "Ba27In18O54", "method": "Quenched from the melt with the learned potential PET-MAD, which also gave the vibrations, and relaxed with its cell in r²SCAN (our DFT code). The gap with vibrations is from one snapshot, so its difference from the gap at rest is noisy. A gap is at Γ. It passes over one filled level for every 20 anions, and up to as many empty ones that are spread over fewer than ten atoms. The optical permittivity is from r²SCAN in VASP.", "check_against_measurements": {"summary": "Barriers for holes were compared with 18 photoemission values from three groups, mostly of simple oxides on GaN. A change of insulator within one group's values was 0.63 eV off, against 1.03 eV for predicting no change, but among the metal oxides alone it was hardly better than predicting no change. Barriers for electrons failed the same check (1.6 eV off, no better than no change), and oxynitrides, the interface's own dipole and the other properties are unchecked.", "properties": {"barrier for holes": {"bar": "missed, with an error in a change of 0.63 eV, where 0.5 was allowed and predicting no change gives 1.03", "least_change_taken_as_resolved": "0.65 eV"}}, "failed": {"barrier for electrons": "an error in a change of 1.63 eV, against a bar of 0.50 and 1.60 for predicting no change"}}, "known_limit": "Against 12 measured cases on GaN and SiC, ten of this method's conduction edges were within about 0.8 eV, as often high as low. MgO's was about 3 eV too low, and that of an oxide of Al and Ti 1.5 eV too high. So a change in the barrier for electrons between insulators was no better than predicting none.", "caveats": ["By our own rule, a cell is partly crystallised if its cations' strongest Bragg peak is over half a perfect crystal's. Glassy ones have 0.15 to 0.4 of it, and some lie between.", "The hybrid's gaps of these glasses can miss those of real films by about 2 eV either way. Silica's is 9.9 eV against a measured 8.9 (Afanas'ev and Stesmans, 2000), and MgO's barriers on GaN are 2.3 eV for holes and 0.1 for electrons, against a measured 1.2 and 2.8 (Supardan and colleagues, 2019)."], "quench_ps": 13.8, "partly_crystallised": false, "density_g_cm3": 5.767, "optical_permittivity_zz": 3.758, "gap_ev": {"r2scan": 2.184, "hse06": 3.109, "dielectric_dependent_pbe0": 3.972, "dielectric_dependent_pbe0_with_vibrations": 3.684}, "cations": {"Ba": {"anions_around": 5.704, "median_bond_angstrom": 2.726}, "In": {"anions_around": 4.556, "median_bond_angstrom": 2.098}}, "largest_force_left_ev_angstrom": 0.046, "structure_from_learned_potential": {"lattice_angstrom": [[12.381, 0.0, 0.0], [0.0, 12.381, 0.0], [0.0, 0.0, 12.381]], "sites_fractional": [["O", 0.6048, 0.4789, 0.8958], ["Ba", 0.5036, 0.0733, 0.9164], ["Ba", 0.274, 0.6833, 0.2963], ["Ba", 0.5193, 0.1338, 0.4446], ["In", 0.6184, 0.3325, 0.9955], ["O", 0.9496, 0.8453, 0.2392], ["In", 0.7357, 0.8289, 0.5549], ["Ba", 0.4306, 0.6041, 0.598], ["Ba", 0.4527, 0.3003, 0.196], ["In", 0.2444, 0.8521, 0.5471], ["O", 0.4538, 0.0652, 0.2181], ["O", 0.0093, 0.0949, 0.5434], ["Ba", 0.1734, 0.0951, 0.4164], ["Ba", 0.7754, 0.8357, 0.8994], ["O", 0.0062, 0.0213, 0.0368], ["O", 0.9319, 0.5149, 0.6481], ["O", 0.2575, 0.1693, 0.7408], ["O", 0.6603, 0.948, 0.0666], ["Ba", 0.9813, 0.6212, 0.1211], ["O", 0.3388, 0.9995, 0.5134], ["Ba", 0.4774, 0.8288, 0.0783], ["Ba", 0.8038, 0.3561, 0.2156], ["O", 0.9424, 0.9261, 0.7805], ["O", 0.5983, 0.4563, 0.6185], ["O", 0.0433, 0.2528, 0.9825], ["In", 0.2297, 0.6268, 0.0267], ["O", 0.6018, 0.4442, 0.1283], ["In", 0.6217, 0.0617, 0.1792], ["O", 0.1489, 0.3947, 0.7736], ["Ba", 0.1576, 0.3682, 0.2854], ["O", 0.3616, 0.4948, 0.8713], ["O", 0.7252, 0.213, 0.5042], ["Ba", 0.7274, 0.5582, 0.7443], ["O", 0.1943, 0.5036, 0.1272], ["In", 0.7197, 0.5531, 0.0268], ["O", 0.3276, 0.2361, 0.3773], ["O", 0.5779, 0.887, 0.5781], ["Ba", 0.849, 0.0856, 0.3875], ["O", 0.1181, 0.6127, 0.9011], ["In", 0.3642, 0.0618, 0.6654], ["O", 0.1493, 0.7615, 0.1055], ["In", 0.2264, 0.5436, 0.7885], ["Ba", 0.0588, 0.0982, 0.8221], ["O", 0.5274, 0.3589, 0.3929], ["In", 0.5377, 0.8492, 0.7331], ["O", 0.1488, 0.9111, 0.6673], ["Ba", 0.854, 0.6004, 0.4683], ["O", 0.3413, 0.4063, 0.6192], ["O", 0.8499, 0.6202, 0.9296], ["Ba", 0.9303, 0.2936, 0.5855], ["O", 0.3572, 0.7079, 0.9614], ["O", 0.351, 0.7461, 0.4833], ["In", 0.4897, 0.6064, 0.9087], ["O", 0.5014, 0.1552, 0.6511], ["O", 0.2212, 0.6578, 0.6724], ["O", 0.1283, 0.328, 0.5108], ["O", 0.453, 0.2713, 0.9904], ["O", 0.9042, 0.2243, 0.7728], ["O", 0.2366, 0.2251, 0.1432], ["Ba", 0.8278, 0.1727, 0.9681], ["O", 0.6374, 0.9501, 0.8161], ["O", 0.7745, 0.7433, 0.6914], ["O", 0.7863, 0.6018, 0.1811], ["O", 0.1561, 0.0293, 0.2121], ["O", 0.521, 0.6866, 0.7607], ["Ba", 0.5958, 0.5666, 0.2886], ["Ba", 0.2342, 0.8525, 0.8618], ["Ba", 0.1294, 0.5421, 0.5281], ["In", 0.2119, 0.3007, 0.6507], ["O", 0.817, 0.9721, 0.5518], ["Ba", 0.4937, 0.3377, 0.762], ["In", 0.0721, 0.9053, 0.1375], ["O", 0.6518, 0.2174, 0.872], ["Ba", 0.9857, 0.7071, 0.7422], ["O", 0.3213, 0.9814, 0.0047], ["Ba", 0.7453, 0.8109, 0.2236], ["O", 0.7031, 0.7393, 0.4151], ["Ba", 0.2516, 0.3302, 0.9638], ["In", 0.0243, 0.7879, 0.3799], ["O", 0.1677, 0.8663, 0.3943], ["Ba", 0.7169, 0.1034, 0.6933], ["O", 0.394, 0.9328, 0.7674], ["In", 0.3049, 0.0696, 0.141], ["O", 0.6666, 0.2144, 0.1382], ["O", 0.9663, 0.7867, 0.5362], ["O", 0.6104, 0.6873, 0.0027], ["O", 0.6686, 0.0002, 0.3251], ["In", 0.0668, 0.1629, 0.1224], ["O", 0.2963, 0.5028, 0.3898], ["O", 0.0397, 0.6225, 0.3486], ["O", 0.4715, 0.728, 0.2494], ["Ba", 0.9583, 0.4173, 0.8689], ["In", 0.6604, 0.366, 0.4972], ["Ba", 0.4946, 0.8675, 0.3953], ["O", 0.7662, 0.4408, 0.3966], ["In", 0.9772, 0.9452, 0.6147], ["O", 0.7933, 0.3855, 0.0074], ["O", 0.9842, 0.2298, 0.2517], ["In", 0.3712, 0.3723, 0.4573]]}, "structure_after_r2scan": {"lattice_angstrom": [[12.319, 0.247, 0.273], [0.247, 12.312, 0.013], [0.273, 0.013, 12.613]], "sites_fractional": [["O", 0.6059, 0.4807, 0.8872], ["Ba", 0.49, 0.0838, 0.9141], ["Ba", 0.2826, 0.6903, 0.3031], ["Ba", 0.5389, 0.1382, 0.4471], ["In", 0.6149, 0.3358, 0.9887], ["O", 0.946, 0.8745, 0.2745], ["In", 0.74, 0.8394, 0.5555], ["Ba", 0.4404, 0.6046, 0.6122], ["Ba", 0.4506, 0.294, 0.1938], ["In", 0.2432, 0.8375, 0.5603], ["O", 0.4571, 0.0624, 0.1942], ["O", 0.0161, 0.0868, 0.5331], ["Ba", 0.1877, 0.0887, 0.416], ["Ba", 0.7723, 0.8369, 0.9094], ["O", 0.0005, 0.0158, 0.0489], ["O", 0.9335, 0.5165, 0.6486], ["O", 0.2539, 0.1662, 0.7352], ["O", 0.6834, 0.932, 0.0805], ["Ba", 0.9695, 0.6073, 0.0928], ["O", 0.3336, 0.9853, 0.5236], ["Ba", 0.4898, 0.8314, 0.0809], ["Ba", 0.7959, 0.3486, 0.2038], ["O", 0.9228, 0.9311, 0.778], ["O", 0.6179, 0.4664, 0.6157], ["O", 0.0453, 0.2402, 0.9766], ["In", 0.2202, 0.628, 0.0391], ["O", 0.5952, 0.4482, 0.1201], ["In", 0.6282, 0.0572, 0.1758], ["O", 0.1541, 0.4039, 0.7752], ["Ba", 0.1456, 0.372, 0.278], ["O", 0.3675, 0.5011, 0.8517], ["O", 0.7339, 0.2196, 0.5015], ["Ba", 0.74, 0.5622, 0.7463], ["O", 0.1682, 0.4874, 0.1043], ["In", 0.7155, 0.5528, 0.0183], ["O", 0.3426, 0.2261, 0.3775], ["O", 0.5847, 0.9222, 0.5856], ["Ba", 0.8629, 0.0777, 0.3773], ["O", 0.1308, 0.6415, 0.9019], ["In", 0.375, 0.0635, 0.6587], ["O", 0.1281, 0.7476, 0.1301], ["In", 0.2258, 0.5517, 0.7881], ["Ba", 0.0688, 0.0809, 0.8245], ["O", 0.5306, 0.3646, 0.3916], ["In", 0.5571, 0.8534, 0.7361], ["O", 0.1357, 0.8934, 0.6785], ["Ba", 0.8472, 0.593, 0.4741], ["O", 0.3428, 0.411, 0.6072], ["O", 0.8565, 0.6139, 0.9208], ["Ba", 0.935, 0.278, 0.5829], ["O", 0.3639, 0.6919, 0.0049], ["O", 0.3606, 0.7361, 0.4879], ["In", 0.4861, 0.6085, 0.9075], ["O", 0.5008, 0.1674, 0.6453], ["O", 0.2133, 0.6606, 0.6672], ["O", 0.1349, 0.3241, 0.5166], ["O", 0.449, 0.2836, 0.9889], ["O", 0.9161, 0.2153, 0.77], ["O", 0.2319, 0.2211, 0.1399], ["Ba", 0.8234, 0.1578, 0.9583], ["O", 0.6355, 0.9582, 0.833], ["O", 0.7158, 0.758, 0.6999], ["O", 0.7773, 0.6059, 0.1656], ["O", 0.1571, 0.0226, 0.2147], ["O", 0.4657, 0.7174, 0.7774], ["Ba", 0.5936, 0.5643, 0.2835], ["Ba", 0.2754, 0.8329, 0.8553], ["Ba", 0.1297, 0.5369, 0.5303], ["In", 0.2188, 0.3048, 0.653], ["O", 0.8184, 0.9816, 0.5495], ["Ba", 0.5026, 0.346, 0.7537], ["In", 0.0648, 0.9027, 0.1523], ["O", 0.6515, 0.2217, 0.8649], ["Ba", 0.9956, 0.7166, 0.7469], ["O", 0.3239, 0.9702, 0.0044], ["Ba", 0.7537, 0.8098, 0.2393], ["O", 0.7006, 0.7445, 0.4274], ["Ba", 0.2477, 0.3336, 0.9632], ["In", 0.0192, 0.785, 0.395], ["O", 0.1662, 0.8501, 0.4137], ["Ba", 0.7109, 0.0998, 0.6924], ["O", 0.4083, 0.9502, 0.7705], ["In", 0.3026, 0.0633, 0.136], ["O", 0.6644, 0.209, 0.1238], ["O", 0.9432, 0.7867, 0.5473], ["O", 0.6143, 0.6902, 0.9778], ["O", 0.6707, 0.0095, 0.3243], ["In", 0.0642, 0.1597, 0.1201], ["O", 0.2898, 0.4927, 0.3639], ["O", 0.0329, 0.6197, 0.3666], ["O", 0.4826, 0.7409, 0.2552], ["Ba", 0.9559, 0.3982, 0.8592], ["In", 0.6649, 0.373, 0.4875], ["Ba", 0.5001, 0.8671, 0.411], ["O", 0.7623, 0.449, 0.3783], ["In", 0.9732, 0.9488, 0.617], ["O", 0.791, 0.384, 0.001], ["O", 0.9776, 0.2332, 0.2465], ["In", 0.3665, 0.3713, 0.4471]]}, "run_times": ["r²SCAN and HSE06 on the channel's crystal in our DFT code (8 atoms): 8 s on 16 vCPUs (Intel Xeon).", "melt, quench and vibrations of the glass with PET-MAD, 6 runs (99 atoms): 694 to 1,998 s each on 4 vCPUs (AMD EPYC, Intel Xeon).", "r²SCAN relaxation of the glass in our DFT code, 6 runs (99 atoms): 405 to 1,136 s each on 16 vCPUs (Intel Xeon).", "levels of the glass in our DFT code, once with HSE06 and twice with dielectric-dependent PBE0, 6 runs (99 atoms): 442 to 890 s each on 16 vCPUs (Intel Xeon).", "melt and quench of the insulator on the channel with PET-MAD, 10 runs (268 atoms): 1,232 to 2,537 s each on 16 vCPUs (AMD EPYC).", "r²SCAN relaxation of the stack in our DFT code, 10 runs (364 atoms): 293 to 583 s each on 16 vCPUs (Intel Xeon)."]}